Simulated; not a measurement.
{"formula": "Ca2CrTaO6", "space_group": "P2_1/c", "property": "magnetic ground state among collinear orders", "method": {"name": "r²SCAN+U (U = 1 eV on Cr)", "program": "dft", "known_error": "On oxides and halides with a U in our tests, it told rightly whether a magnet has a net moment or is an antiferromagnet in 158 of 184, missed measured ordered moments by 0.3 μB on average, and gave an order to 10 of 11 that really have none. Its competing phases and elements may have used one too. Put on one zero, their energies agreed within 0.13 meV per atom in nine of ten, but about one magnetic run in fifty ended in another state."}, "notes": ["The moments are spins alone, and a site's is that within a sphere whose radius is about 0.4 of its atom's shortest bond.", "The values with spin–orbit coupling rest on a further run, with no atom moved and the spins started along c. All the others leave it out.", "In our tests on oxides, the gap in r²SCAN with a U missed measured ones by 0.5 eV on average, and was about as often too wide as too narrow."], "caution": "Some of these results are doubtful; see the notes after them.", "values": {"magnetic_order": "antiferromagnetic", "kind_of_order_is_decided_in_this_method": true, "net_moment_μB_per_formula_unit": 0.0, "site_moments_μB": {"Cr": [2.4, -2.4]}, "with_spin_orbit": {"sizes_of_spin_moments_μB": {"Cr": 2.4}}, "without_it_on_the_same_k_points": {"sizes_of_spin_moments_μB": {"Cr": 2.4}}, "list_of_orders": [{"order": "the ground state's order (spins opposed in none of the Cr–Cr pairs at 5.41 Å, all at 5.45 Å and none at 5.52 Å)", "energy_meV_per_magnetic_atom": -9.4}, {"order": "spins opposed in all of the Cr–Cr pairs at 5.41 Å, half at 5.45 Å and all at 5.52 Å", "energy_meV_per_magnetic_atom": -8.7}, {"order": "spins opposed in none of the Cr–Cr pairs at 5.41 Å, half at 5.45 Å and all at 5.52 Å", "energy_meV_per_magnetic_atom": -8.1}, {"order": "spins opposed in all of the Cr–Cr pairs at 5.41 Å, half at 5.45 Å and none at 5.52 Å", "energy_meV_per_magnetic_atom": -8.0}, {"order": "parallel spins", "energy_meV_per_magnetic_atom": 0}]}, "structure": {"cell": {"a": 5.406, "b": 5.517, "c": 9.393, "beta": 124.93}, "sites": [["Ca", "4e", 0.2383, 0.0454, 0.7486], ["Cr", "2a", 0, 0, 0], ["Ta", "2d", 0.5, 0, 0.5], ["O", "4e", 0.1639, 0.2067, 0.4574], ["O", "4e", 0.2495, 0.7088, 0.455], ["O", "4e", 0.3343, 0.0235, 0.2503]], "relaxed_in": "r²SCAN+U (U = 1 eV on Cr)", "starting_structure": "a calculated one from the Materials Project"}, "ground_state": {"method": "r²SCAN+U", "program": "dft", "energy_above_hull_meV_per_atom": 0}, "notes_on_the_results": {"notes": ["By their coarse meshes of k-points, the list's energies can be several meV off.", "Learned potentials relaxed some other structures of this formula and put them higher, and DFT didn't calculate them, so one may still be lower.", "Spins are parallel out to 5.41 Å, and opposed in all of the Cr–Cr pairs at 5.45 Å and in none at 5.52 Å. The spins form alternating (001) layers, 3.9 Å apart.", "This is the lowest state found from nine collinear starts. The list's distances and energies, per Cr, are from rougher runs with fewer k-points, on the structure relaxed from parallel spins. With the full k-points, and relaxed only where that promised a gain, this state lies 9.4 meV per Cr below parallel spins. Relaxing this order promised next to no gain, so its structure is the one to which the parallel start relaxed. The list leaves out further states, from −5.2 up."]}}